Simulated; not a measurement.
{"formula": "Rb2Pm2PaS6", "space_group": "C2/m", "property": "relaxed structure and formation energy", "method": {"name": "r²SCAN+rVV10", "program": "our DFT code", "known_error": "On compounds of Pa to Cm in our tests, with or without rVV10, it missed over 50 measured formation enthalpies by 0.07 to 0.08 eV per atom and 147 volumes by 2.2% on average. Its competing phases and elements may have used any of our builds. Put on one zero, their energies agreed within 0.13 meV per atom in nine of ten, but about one magnetic run in fifty ended in another state."}, "notes": ["A learned potential took the relaxation's first steps, and DFT finished it. No distortion of lower symmetry was looked for, except any that an order of spins or orbitals brings, so the crystal may be unstable against one.", "The values with spin–orbit coupling rest on a further run, with no atom moved and the spins started along c. All the others leave it out. With Pa to Cm we haven't tested the coupling's effect on the formation energy against measurement, and it can differ much between functionals and between programs.", "The hull is built from a list of measured and predicted phases of these elements, in the same method. Most of those were relaxed by a learned potential and then loosely by DFT, which in a few left the potential's cell as it was.", "The density takes Pm's mass number as 145.", "A label such as S1 counts that element's sites, in the structure's order.", "The formation energy is relative to bcc Rb, double hcp Pm, tetragonal Pa and orthorhombic S₈.", "Our list of phases has no other structure of this formula, so none was compared.", "Few compounds of Pa have been made, so a missing competing phase is likelier than usual.", "Pm is calculated as trivalent, with its 4f electrons held in the core, so their moment and levels are left out. Its PAW file is pslibrary's, regenerated with an added f projector that was set by agreement with VASP.", "Holding 4f in the core leaves false steps in formation energy from one lanthanide to the next. The energy above the hull mostly cancels these steps. A frozen 4f shell overstates the lanthanides' contraction. In our r²SCAN tests against measured cells, insulators' volumes were typically 2% too large with Pr or Nd and 1 to 2% too small with Dy to Tm, against 0.5% too large with Y, La or Lu.", "A partly filled 5f shell has several states in r²SCAN, and a calculation can end in one that is up to 0.1 eV per atom above the lowest, with another gap and another ranking of the magnetic orders.", "The moments on protactinium are the spins alone, without the orbital moment, which opposes the spin and is usually as large or larger. The real moments on protactinium, and their order, may be quite different, or they may vanish.", "In our tests on compounds of Th, Pa and U, spin–orbit coupling's change in the formation energy was up to 0.08 eV per atom more positive in VASP than in our DFT code.", "Its values with spin–orbit coupling are our DFT code's without it, plus the changes that VASP finds in r²SCAN, since our DFT code can't add it with our PAW files that hold 4f electrons in the core.", "r²SCAN+rVV10 can choose the wrong magnetic order, or give one to a crystal that really has none."], "caution": "Some of these results are doubtful; see the notes after them.", "structure": {"cell": {"a": 7.129, "b": 12.304, "c": 8.102, "beta": 107.3}, "sites": [["Rb", "4g", 0, 0.1695, 0], ["Pm", "4h", 0, 0.3341, 0.5], ["Pa", "2c", 0, 0, 0.5], ["S", "4i", 0.257, 0, 0.3076], ["S", "8j", 0.2262, 0.163, 0.6923]], "relaxed_in": "r²SCAN+rVV10", "before_relaxation": {"source": "a calculated one from the Alexandria database", "space_group": "C2/m", "cell": {"a": 7.162, "b": 12.332, "c": 8.232, "beta": 107.08}, "sites": [["Rb", "4g", 0, 0.1692, 0], ["Pm", "4h", 0, 0.334, 0.5], ["Pa", "2c", 0, 0, 0.5], ["S", "4i", 0.2552, 0, 0.3113], ["S", "8j", 0.2238, 0.162, 0.6888]]}}, "values": {"formation_energy_eV_per_atom": -2.07, "energy_above_hull_meV_per_atom": 17, "band_gap_eV": 0.58, "gap_is_direct": false, "least_direct_gap_eV": 0.63, "density_g_per_cm3": 4.33, "volume_Å3_per_atom": 30.84, "magnetic_order_without_4f_moments": "ferromagnetic", "kind_of_order_is_decided_in_this_method": false, "net_moment_without_4f_moments_μB_per_formula_unit": 1.0, "formation_energy_with_spin_orbit_eV_per_atom": -2.057, "band_gap_with_spin_orbit_eV": 0.51, "dimensions_of_bonding": 3, "is_polar": false, "nearest_neighbours_Å": {"Pa–S": 2.74, "Pm–S": 2.82, "Rb–S": 3.35}, "neighbours": {"Rb": "6 S (4 at 3.35 and 2 at 3.37 Å)", "Pm": "6 S (2 at 2.82, 2 at 2.83 and 2 at 2.84 Å) [PmS₆ octahedron, angles 83 to 96°]", "Pa": "6 S (2 at 2.74 and 4 at 2.75 Å) [PaS₆ octahedron, angles 86 to 94°]", "S1": "1 Pa at 2.74 Å, 2 Pm at 2.83 Å and 2 Rb at 3.35 Å", "S2": "1 Pa at 2.75 Å, 2 Pm at 2.82 and 2.84 Å and 2 Rb at 3.35 and 3.37 Å"}, "lowest_mixture_of_other_formulas": [{"formula": "RbPmS2", "space_group": "R-3m", "share_of_atoms": 0.727, "formation_energy_eV_per_atom": -2.145, "structure_is_by_analogy": true}, {"formula": "PaS2", "space_group": "P-62m", "share_of_atoms": 0.273, "formation_energy_eV_per_atom": -1.935, "structure_is_by_analogy": true}], "energy_above_that_mixture_meV_per_atom": 17}, "notes_on_the_results": {"notes": ["Through its 6 S, Pm shares edges with 3 Pm and 3 Pa. Through its 6 S, Pa shares edges with 6 Pm. That count leaves out Rb.", "Promethium and protactinium have no stable isotopes, so this crystal is radioactive.", "The magnetic order is undecided, since the lowest states are too close to rank with confidence.", "The band gap is indirect, from Γ to the zone-boundary point k = (0, 1, 0). Both edges of the gap belong to the majority spin. The least direct gap within one spin lies at the zone-boundary point k = (0, 1, 0). r²SCAN puts the filled 5f levels of protactinium too high and the empty ones too low, so the real gap may be much wider than r²SCAN's. Here k is in the reciprocal axes of the conventional cell.", "In VASP's r²SCAN, the gap with spin–orbit coupling is 0.60 eV, against 0.68 eV without it. Spin–orbit coupling changes the gap by at most a third, and on average narrows the direct gaps by under a third of the least one, so the bands are taken not to be inverted by it. Its band edges weren't searched for again with spin–orbit coupling, so its gap with that may be too wide."]}, "run_times": {"relaxation_and_ground_state": ["The learned potential PET-OMat, first guess at the structure, which DFT may not use (11 atoms): 10 s on 4 vCPUs (Intel Xeon).", "Our DFT code, r²SCAN+rVV10 single point, 6 runs (11 atoms): from 16 s (36 k-points, light settings) to 25 s (36 k-points, spin-polarised, light settings) on 4 vCPUs (Intel Xeon), summing to 2.1 min.", "Our DFT code, r²SCAN+rVV10 single point, 10 runs (spin-polarised): from 7 s (22 atoms, 18 k-points, light settings) to 2.3 min (44 atoms, 12 k-points, light settings) on 16 vCPUs, summing to 4.5 min.", "Our DFT code, r²SCAN+rVV10 relaxation (11 atoms, 63 k-points, spin-polarised, 5 steps): 38 s on 16 vCPUs (Intel Xeon).", "Our DFT code, r²SCAN+rVV10 single point with band energies, 2 runs (11 atoms, 108 k-points, spin-polarised): 22 s (bands at 10 k-points) and 41 s (bands at 137 k-points) on 16 vCPUs (Intel Xeon)."]}}